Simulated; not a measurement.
{"material": "ScAl", "structure_type": "CsCl type", "space_group": "Pm-3m (221)", "method": "Plane-wave PAW DFT, on a perfect, fully ordered crystal. r²SCAN, PBEsol and RPBE each relaxed it at 0 K within its space group, and searched its primitive cell for a lower electronic or magnetic state. Each keeps its own lattice. The main method is r²SCAN, whose lattice and moments any further method takes, with no such search. Spin–orbit coupling is left out unless it's named. Each film or square line is a flawless single crystal at 295 K, with the bulk's bands, and with walls that are assumed to scatter every electron diffusely. Grain boundaries, liners, surface states and confinement are left out, so the narrowest widths only show that model's limit. It's solved in the relaxation-time approximation, in which each state takes the transport time of the nearest patch of the Fermi surface in the bulk's full Boltzmann solution for scattering by phonons. A mean is over 192 evenly spread orientations, as for long grains in series.", "lab_check": "This model passed its lab check on elemental metals' films. With diffuse faces the main method differed from 16 measured rises in resistivity of thin single-crystal films, of 6 elemental metals and nearly all from one laboratory, by 39% on average (12 too low), where our limit for passing is 50%, and gave about half of the one magnet's. It differed from 12 less certain values by a factor of 1.5 on average. An earlier study of this model missed a stricter limit on more films. Lines are unchecked. No compound has a firm check.", "conventional_cell_by_method": {"r²SCAN": {"a_A": 3.3703}, "PBEsol": {"a_A": 3.3449}, "RPBE": {"a_A": 3.4108}}, "primitive_cell_in_r²SCAN": {"vectors_A": [[3.3703, 0.0, 0.0], [0.0, 3.3703, 0.0], [0.0, 0.0, 3.3703]], "fractional_sites": [["Sc", 0.5, 0.5, 0.5], ["Al", 0.0, 0.0, 0.0]]}, "largest_difference_from_a_fuller_solution_on_the_Cartesian_axes_at_5_to_20_nm_percent": {"r²SCAN": 0.4, "PBEsol": 0.4, "RPBE": 0.3}, "widths_nm": [2, 3, 4, 5, 7, 10, 15, 20, 30, 50], "mean_resistivity_uohm_cm": {"r²SCAN": {"bulk": 14.5, "film": [54.4, 42.6, 36.3, 32.3, 27.5, 23.7, 20.6, 19.0, 17.4, 16.1], "line": [109.0, 77.8, 62.1, 52.6, 41.7, 33.3, 26.8, 23.5, 20.3, 17.8]}, "PBEsol": {"bulk": 15.3, "film": [56.1, 44.1, 37.6, 33.5, 28.6, 24.7, 21.6, 19.9, 18.3, 17.0], "line": [111.0, 79.7, 63.7, 54.1, 42.9, 34.5, 27.8, 24.5, 21.2, 18.7]}, "RPBE": {"bulk": 16.8, "film": [57.6, 45.5, 39.0, 34.9, 30.0, 26.1, 22.9, 21.3, 19.7, 18.5], "line": [111.0, 80.2, 64.5, 55.0, 43.9, 35.6, 29.1, 25.8, 22.6, 20.1]}}, "least_and_most_of_the_orientations_tried_in_r²SCAN_uohm_cm": {"film": {"5 nm": [30.6, 33.8], "10 nm": [23.0, 24.3], "20 nm": [18.7, 19.2]}, "line": {"5 nm": [49.6, 55.7], "10 nm": [32.2, 34.6], "20 nm": [23.1, 24.0]}}, "by_top_face_in_r²SCAN_uohm_cm": {"(001), with the current along [100]": {"film": {"5 nm": 30.7, "10 nm": 23.0, "20 nm": 18.7}, "line": {"5 nm": 52.7, "10 nm": 33.2, "20 nm": 23.4}}, "(001), with the current at right angles to [100]": {"film": {"5 nm": 30.7, "10 nm": 23.0, "20 nm": 18.7}, "line": {"5 nm": 52.7, "10 nm": 33.2, "20 nm": 23.4}}, "(110), with the current along [001]": {"film": {"5 nm": 33.8, "10 nm": 24.3, "20 nm": 19.2}, "line": {"5 nm": 53.0, "10 nm": 33.4, "20 nm": 23.6}}, "(110), with the current at right angles to [001]": {"film": {"5 nm": 33.3, "10 nm": 24.2, "20 nm": 19.2}, "line": {"5 nm": 49.7, "10 nm": 32.3, "20 nm": 23.2}}, "(111), with the current along [10-1]": {"film": {"5 nm": 31.1, "10 nm": 23.2, "20 nm": 18.8}, "line": {"5 nm": 49.6, "10 nm": 32.2, "20 nm": 23.1}}, "(111), with the current at right angles to [10-1]": {"film": {"5 nm": 31.1, "10 nm": 23.2, "20 nm": 18.8}, "line": {"5 nm": 53.6, "10 nm": 33.7, "20 nm": 23.7}}}, "mean_resistivity_of_a_10_nm_line": {"range_across_methods_as_percent_of_their_mean": 6.6, "over_copper's_in_the_same_functional": {"r²SCAN": 4.1, "PBEsol": 4.29, "RPBE": 4.1}}, "mean_resistivity_of_a_5_nm_line": {"range_across_methods_as_percent_of_their_mean": 4.3, "over_copper's_in_the_same_functional": {"r²SCAN": 3.63, "PBEsol": 3.77, "RPBE": 3.56}}, "run_times": ["r²SCAN relaxation of the crystal, with a search for lower electronic states, in the DFT code (2 atoms): 15 s on 16 vCPUs (AMD EPYC).", "PBEsol relaxation of the crystal, with a search for lower electronic states, in the DFT code (2 atoms): 18 s on 32 vCPUs (AMD EPYC).", "RPBE relaxation of the crystal, with a search for lower electronic states, in the DFT code (2 atoms): 17 s on 32 vCPUs (AMD EPYC).", "r²SCAN phonons and phonon-limited resistivity, in the DFT code (2 atoms): 74 s on 32 vCPUs (AMD EPYC).", "PBEsol phonons and phonon-limited resistivity, in the DFT code (2 atoms): 68 s on 32 vCPUs (AMD EPYC).", "RPBE phonons and phonon-limited resistivity, in the DFT code (2 atoms): 57 s on 32 vCPUs (AMD EPYC)."]}